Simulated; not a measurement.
{"film": "amorphous In–Ga–Sn oxide (In:Ga:Sn = 4:1:1)", "defect": "one H in an oxygen vacancy", "series": "Single H atoms in oxygen vacancies in amorphous In–Ga–Sn oxide (In:Ga:Sn = 4:1:1), from site to site", "method": "Plane-wave PAW DFT in our DFT code, at the one k-point (¼, ¼, ¼) and at the film's own fixed lattice. r²SCAN found the structures, with the middle of a smooth cutoff at 330 eV in the searches and then at 540 eV. HSE06, DD-PBE0 and HISS are single points at those structures, at 510 eV. DD-PBE0 has 1/ε∞ = 0.254 of exact exchange, by the film's calculated ε∞, and HISS is a double range-separated hybrid. An even number of electrons was relaxed without spin, and then tested for a lower magnetic state in r²SCAN, but in the hybrids only at saddles with a narrow gap. \"HSE06, relaxed\" is no single point, but has each structure converged again in HSE06. At each charge DFT relaxed starting structures about the site, and for a full shell that stayed there a learned potential proposed more. The lowest form at the site was taken, which needn't be the lowest in the cell. Where hops were searched, it then settled, step by step, into any lower minimum that it reaches with its electrons kept, either over less than 0.2 eV or, if that minimum is no hop away, by a way no higher than its lowest hop. Values are for the settled form unless they say otherwise. Only forms with the H on metal were searched, and a hydroxyl beside trapped electrons may lie lower, as one did by 1.1 eV in r²SCAN in a cell of amorphous SnO₂. Further electrons count as the defect's if a metal within 4.2 Å of the H has a good share of them, so their trap may be a new bond beside it. Some starts at −1 moved metals, an O or the H by 1 to 3 Å to make room for one, and how fast such a form arises is unknown. The learned potential followed up only the first round of those starts, and only where that gave a new or lower form. A formation energy has the Fermi level at the conduction edge, counts O from ½O₂ and H from ½H₂ at rest, and has Kumagai and Oba's correction for a charge's images. A level (q/q′) is the Fermi level at which those charges tie. Levels are counted from the same method's conduction edge in the perfect cell, with its atoms at rest, so a negative one is in the gap and a positive one in the band. That edge is at Γ, from a 2×2×2 mesh. Electrons that spread over more than a quarter of the atoms are the band's, and give no value. Atoms' shares and charges, lengths and harmonic wavenumbers are r²SCAN's. A free energy adds the ideal gas and three modes for each atom that comes or goes, and no other change in the film's vibrations or edges. To see whether the glass itself had relaxed, each full shell's form was undone, with any missing O put back in the best of up to 25 holes. A form one hop away wasn't, and may include such a gain. It's the end of one of the lowest few hops, and others may end lower. A metal counts as bonded to O and to H within 2.65 and 2.45 Å for In, 2.35 and 2.2 Å for Ga and 2.6 and 2.35 Å for Sn. A bond to O is broken or made if it passes that by 0.15 Å on both sides. Coordinates are in Å from the O, the vacant site, the H or the middle of two H.", "film's_making": "The film is modelled by 6 cubic and periodic cells of 155 atoms, with no surface and no hydrogen of their own. They're fully oxidised (In at +3, Ga at +3, Sn at +4), so no cation dopes them, and they have no carriers. A learned potential cooled each from a melt, at 30 K/ps from 1,900 to 700 K, at no pressure. Its cations began mixed at random, and cells so small can't show whether they would separate. r²SCAN relaxed the cells to zero pressure, though a cube keeps a shear stress, mostly of 1 to 2 GPa, and aged them: it put a vacancy (neutral, and +2) or a proton at each O, or a hydride beside each metal atom, relaxed, undid that and relaxed again, and kept forms that were over 0.04 eV lower with no O–O or metal–metal bond. A wider search can still find lower ones. A sputtered or ALD film isn't made so, and its structure may differ.", "known_errors": "A random sample of defects was repeated, across some tens of amorphous oxides of In or Sn with various other cations. At the same structures, 34 r²SCAN levels differed in VASP by 0.03 eV, and 70 formation energies by 0.05 (root mean squares; 2 and 4% of the gap). From each method's conduction edge, 136 levels lay on average 0.53 eV higher in r²SCAN than in the RPA with G₀W₀'s edge, and 0.38 higher in HSE06 (20 and 14% of G₀W₀'s gap). DD-PBE0's and HISS's differed from the RPA's by 2 and 4% of it (root mean squares), though their gaps are 19 and 23% wider. None of those was a one-electron level, or that of a hydroxyl's own search. The following tests are of the same methods in amorphous In–Ga–Zn oxides, and not in this film. At 34 sites r²SCAN's search was repeated with twice the effort and another seed. Of their 60 forms, 49 kept their energy within 0.05 eV. Seven came out lower, by up to 0.4 eV (about 30% of r²SCAN's gap), and four higher, by up to 0.75. Forms in five compositions were relaxed again in cells eight times as large, in r²SCAN at the lower cutoff and with no new search. Some bare vacancies then gave their electrons to the band, and fell by 0.4 to 1.5 eV (30% of r²SCAN's gap or more), so the small cell can hold forms that a film wouldn't. They were all three neutral ones whose filled level lay within 0.3 eV of the conduction edge, three of 13 from there to 0.7, and seven of nine at +1 within 0.6, but none of 13 deeper forms. With electrons kept at the defect, 39 levels moved by 0.05 eV (root mean square; 4% of that gap), and 81 formation energies by 0.06, but 20 others, in which more than five atoms move over 0.5 Å, by 0.18 (15%). Those tests were made before starts that rearrange the film were added at −1. With about twice the starts, that form's energy then stayed within 0.05 eV at 11 of 16 sites, fell at two, by up to 0.7 eV (about half of r²SCAN's gap), and rose at three, by up to 0.5. In cells eight times as large, 20 forms with two electrons trapped beside one H were relaxed again too. Five of the nine whose filled level lay over r²SCAN's conduction edge or within 0.3 eV of it gave them to the band, but none of 11 deeper ones. With their electrons kept, their levels moved by 0.05 eV (root mean square; 3% of r²SCAN's gap).", "lab_check": "Nothing that this method gives for defects in this film has been checked against measurements. Against six measured amorphous oxides with Sn or Mg, HSE06's gaps were on average 31% too narrow, and HISS's and DD-PBE0's 12 and 15% off (root mean squares). What follows is of the same method in oxides of In, Ga and Zn alone. We found no measured thermodynamic level or formation energy of this defect in an amorphous film, so those and their trends with composition are unchecked. In crystalline ZnO, r²SCAN makes H on an O site a shallow donor, as is observed. Five of hydrogen's harmonic wavenumbers in crystalline ZnO and In₂O₃ were 5.3% from measured ones in r²SCAN (root mean square, with the stretches' anharmonicity taken out), which just misses our bar of 5%. This defect's two were 8% low and 5% high. HSE06's gap of amorphous InGaZnO₄ is 21% under measured ones, and DD-PBE0's and HISS's are 8 to 9% over.", "cell": {"atoms": "In40 Ga10 Sn10 O95", "side_Å": 12.74, "film's_density_g/cm³": 6.61}, "site": "cell 2, site 96 (In2Ga), an O that was chosen at random, apart from its cell's others", "that_O_in_the_perfect_film": {"its_metals_(and_how_many_O_each_has)": "Ga at 1.86 Å (4 O), In at 2.03 Å (5 O), In at 2.07 Å (5 O)", "Bader_charge_e": -1.29, "electron's_potential_energy_over_the_mean_at_O_eV": -0.34, "atoms_within_3.5_Å_xyz": "O 0.00 0.00 0.00; Ga 0.13 0.71 -1.72; In 0.31 -1.98 0.35; In -0.76 1.36 1.36; O -0.29 2.47 -1.40; O -2.53 1.35 0.32; O 1.28 2.34 1.26; O 1.89 -2.10 -0.93; Ga 2.70 -0.39 -1.23; O 1.39 -0.21 -2.66; O -1.41 0.35 -2.75; O -0.94 -2.45 -1.70; O 2.45 1.62 -1.21; O 3.13 0.00 0.64; O 1.53 -2.02 2.09; O -1.22 0.28 3.23"}, "cell's_gap_eV": {"r²SCAN": 1.25, "HSE06": 2.23, "DD-PBE0": 2.96, "HISS": 3.17, "HSE06, relaxed": 2.31}, "calculated_static_permittivity_in_the_correction": 15.8, "charges": [{"charge": "+1", "starting_structures": "28", "hydrogen_is": "H on metal", "hydrogen": [{"nearest_O_Å": 2.772, "its_metals": "In at 1.78 Å (4 O), In at 1.90 Å (5 O)", "Bader_charge_e": -0.42}], "from_the_chosen_site_Å": 0.65, "film's_change": {"furthest_move": "Ga by 0.72 Å", "move_over_0.5_Å": "1 Ga and 1 O", "bonds_broken": "2 In–O", "bonds_made": "2 In–O and 2 Ga–O"}, "atoms_within_3.5_Å_xyz": "H 0.00 0.00 0.00; In 0.47 -1.71 -0.18; In -0.51 1.66 0.76; O -2.33 1.50 -0.14; O -0.10 2.48 -1.56; O 1.80 -1.91 1.47; O -1.00 0.61 2.78; O 1.56 2.52 0.71; O 2.03 -1.90 -1.48; Ga 0.65 1.35 -2.82; O -0.71 -2.24 -2.20; O 3.24 0.20 0.01; O -0.54 -3.41 0.32; Ga 2.91 -0.26 -1.86; O -1.11 0.58 -3.24", "H's_wavenumbers_cm⁻¹": [1818, 533, 448], "formation_energy_eV": {"r²SCAN": 2.82, "HSE06": 2.78, "DD-PBE0": 3.11, "HISS": 3.4, "HSE06, relaxed": 2.83}, "of_which_the_images'_correction_in_r²SCAN_eV": 0.07, "a_lower_form_one_hop_away": {"hop": "from H on metal to a hydroxyl", "barrier_in_r²SCAN_eV": 1.08, "formation_energy_eV": {"r²SCAN": 2.42, "HSE06": 2.17, "DD-PBE0": 2.5, "HISS": 2.72, "HSE06, relaxed": 2.26}}, "to_add_for_a_free_energy_eV": {"for its H, against 0.05 bar of H₂": {"100 °C": 0.28}, "note": "Those two gases can't be in equilibrium together. In H₂, water sets a far lower potential for O, which wasn't calculated."}}, {"charge": "0", "starting_structures": "11, of which 4 gave electrons to the conduction band and 1 trapped their charge elsewhere in the film", "hydrogen_is": "H on metal", "hydrogen": [{"nearest_O_Å": 2.764, "its_metals": "Ga at 1.74 Å (4 O), In at 1.94 Å (4 O)", "Bader_charge_e": -0.48}], "trapped_electrons": {"of_the_highest_filled_level": "In with 4 O has 18% (and gains 0.35 e), In with 5 O has 6% (and gains 0.09 e)", "closest_of_those_metals": "In–In at 3.23 Å, against 3.47 in the perfect film"}, "from_the_chosen_site_Å": 0.34, "film's_change": {"furthest_move": "O by 0.34 Å"}, "trapped_electrons'_Kohn–Sham_level_eV": {"r²SCAN": 0.17, "HSE06": -0.17, "DD-PBE0": -0.82, "HISS": -0.54, "HSE06, relaxed": -0.4}, "formation_energy_eV": {"r²SCAN": 4.05, "HSE06": 3.98, "DD-PBE0": 4.01, "HISS": 4.44, "HSE06, relaxed": 4.0}}, {"charge": "−1", "starting_structures": "77, of which 19 gave electrons to the conduction band and 2 went to another place or bonding", "hydrogen_is": "H on metal", "hydrogen": [{"nearest_O_Å": 2.533, "its_metals": "Ga at 1.56 Å (3 O), In at 2.11 Å (3 O)", "Bader_charge_e": -0.47}], "trapped_electrons": {"of_the_highest_filled_level": "In with 4 O has 17% (and gains 0.60 e), In with 3 O has 13% (and gains 0.46 e)", "closest_of_those_metals": "In–In at 2.96 Å, against 3.65 in the perfect film"}, "from_the_chosen_site_Å": 0.53, "film's_change": {"furthest_move": "In by 0.54 Å", "move_over_0.5_Å": "1 In", "bonds_broken": "1 In–O"}, "atoms_within_3.5_Å_xyz": "H 0.00 0.00 0.00; Ga 0.03 0.68 -1.40; In 0.05 -1.70 1.25; In -0.91 0.98 2.06; O 1.48 -2.04 -0.27; Ga 2.47 -0.49 -0.78; O 1.26 -0.33 -2.31; O -0.43 2.44 -1.07; O 2.27 1.51 -0.79; O -2.49 1.17 0.71; O -1.58 0.31 -2.35; O 1.11 2.24 1.66; O -1.22 -2.48 -1.30; O 2.89 -0.09 1.13", "H's_wavenumbers_cm⁻¹": [1937, 836, 528], "trapped_electrons'_Kohn–Sham_level_eV": {"r²SCAN": -0.24, "HSE06": -0.75, "DD-PBE0": -1.43, "HISS": -1.25, "HSE06, relaxed": -0.9}, "formation_energy_eV": {"r²SCAN": 4.27, "HSE06": 3.93, "DD-PBE0": 3.63, "HISS": 3.9, "HSE06, relaxed": 3.88}, "of_which_the_images'_correction_in_r²SCAN_eV": 0.09, "to_add_for_a_free_energy_eV": {"for its H, against 0.05 bar of H₂": {"100 °C": 0.32}, "note": "Those two gases can't be in equilibrium together. In H₂, water sets a far lower potential for O, which wasn't calculated."}}], "level_(+1/−1)_from_the_conduction_edge_eV": {"r²SCAN": 0.72, "HSE06": 0.58, "DD-PBE0": 0.26, "HISS": 0.25, "HSE06, relaxed": 0.52}, "that_level_with_the_lower_forms_one_hop_away_eV": {"r²SCAN": 0.93, "HSE06": 0.88, "DD-PBE0": 0.57, "HISS": 0.59, "HSE06, relaxed": 0.81}, "stable_charge_at_the_conduction_edge,_before_any_hop": {"r²SCAN": "+1", "HSE06": "+1", "DD-PBE0": "+1", "HISS": "+1", "HSE06, relaxed": "+1"}, "those_methods_agree_on_it": true, "formation_energy_of_this_site's_vacancy_with_no_H,_before_any_settling_elsewhere,_by_charge_eV": {"+2": {"r²SCAN": 3.53, "HSE06": 3.4, "DD-PBE0": 4.06, "HISS": 4.32, "HSE06, relaxed": 3.54}, "0": {"r²SCAN": 2.92, "HSE06": 2.63, "DD-PBE0": 2.65, "HISS": 2.97, "HSE06, relaxed": 2.65}}, "energy_of_filling_it_from_H₂,_for_each_H,_with_electrons_at_the_conduction_edge_eV": {"from charge 0 to +1": {"r²SCAN": -0.09, "HSE06": 0.14, "DD-PBE0": 0.46, "HISS": 0.43, "HSE06, relaxed": 0.18}, "from charge +2 to +1": {"r²SCAN": -0.71, "HSE06": -0.62, "DD-PBE0": -0.95, "HISS": -0.92, "HSE06, relaxed": -0.7}}, "notes": ["At charge 0, in r²SCAN, HSE06, HISS and relaxed HSE06, the highest filled level lies over the conduction edge or within 0.6 eV of it, so in a larger cell the band may take its electrons.", "At charge −1, in r²SCAN, the highest filled level lies over the conduction edge or within 0.3 eV of it, so in a larger cell the band may take its electrons."], "note_on_the_runs": "A run of rough relaxations has up to four, with the time of all and the steps of the longest.", "run_times": ["rough r²SCAN relaxations of a search, in our DFT code, 42 runs (155 atoms): 55 to 4,020 s each on 4 vCPUs (AMD EPYC, Intel Xeon).", "relaxations with a learned potential, and not DFT, 2 runs (155 atoms): 6 to 7 s each on one shared H100.", "r²SCAN relaxation and single point, in our DFT code, 4 runs (155 atoms): 215 to 387 s each on 8 vCPUs (AMD EPYC, Intel Xeon).", "single points in HSE06, DD-PBE0, HISS, with the search for lower states, in our DFT code, 4 runs (155 atoms): 40 to 99 s each on one H100.", "HSE06 relaxation and single point, in our DFT code, 4 runs (155 atoms): 27 to 49 s each on one H100.", "r²SCAN force constants by finite differences, in our DFT code, 3 runs (155 atoms): 489 to 833 s each on 8 vCPUs (Intel Xeon).", "the molecule O₂ in each method, in our DFT code (2 atoms): 59 s on one H200.", "the molecule H₂ in each method, in our DFT code (2 atoms): 42 s on one H200.", "single points in r²SCAN, HSE06, DD-PBE0, HISS, with the search for lower states, in our DFT code (155 atoms): 131 s on one H100.", "single points in HSE06, with the search for lower states, in our DFT code (155 atoms): 38 s on one H100."]}